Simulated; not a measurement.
{"formula": "SrSi7P10", "space_group": "P1", "property": "point defect", "of": {"defect": "P vacancy", "site": ["P", "1a", 0.5452, 0.1608, 0.9139]}, "method": {"name": "HSE06 supercell at one k-point, with the atoms held where r²SCAN left them after a search in PBEsol, and corrected for its size", "program": "VASP 6.6.1, with our DFT code for the band gap and the permittivities, and pydefect 0.10.1 for the correction", "known_error": "Seven anion vacancies' levels were 0.5 eV from measured ones on average."}, "caution": "Some of these results are doubtful; see the notes after them.", "values": {"host_band_gap_eV": 1.36, "stable_charges": [1, 0, -1], "transition_levels": [{"charges": "+1/0", "above_valence_band_eV": 0.88, "below_conduction_band_eV": 0.48}, {"charges": "0/-1", "above_valence_band_eV": 1.15, "below_conduction_band_eV": 0.21}]}, "structure": {"cell": {"a": 6.185, "b": 8.095, "c": 8.193, "alpha": 106.77, "beta": 99.14, "gamma": 105.19}, "sites": [["Sr", "1a", -0.0001, 0.0031, 0.0009], ["Si", "1a", 0.0431, 0.8233, 0.4481], ["Si", "1a", 0.2342, 0.5837, 0.0865], ["Si", "1a", 0.4197, 0.2963, 0.7406], ["Si", "1a", 0.4875, 0.6384, 0.5226], ["Si", "1a", 0.5702, 0.0096, 0.363], ["Si", "1a", 0.6662, 0.3803, 0.1713], ["Si", "1a", 0.9501, 0.4617, 0.6196], ["P", "1a", 0.1027, 0.3513, 0.8182], ["P", "1a", 0.2136, 0.7252, 0.6468], ["P", "1a", 0.28, 0.092, 0.4569], ["P", "1a", 0.3508, 0.4269, 0.2509], ["P", "1a", 0.443, 0.8462, 0.081], ["P", "1a", 0.5452, 0.1608, 0.9139], ["P", "1a", 0.6722, 0.5546, 0.7285], ["P", "1a", 0.7579, 0.9046, 0.5586], ["P", "1a", 0.8392, 0.2518, 0.3473], ["P", "1a", 0.9161, 0.6389, 0.1644]], "relaxed_in": "r²SCAN", "starting_structure": "a calculated one from the Open Quantum Materials Database"}, "ground_state": {"method": "r²SCAN", "program": "our DFT code", "energy_above_hull_meV_per_atom": 0, "magnetic_order": "none"}, "notes_on_the_results": {"notes": ["Charges from +3 to −1 were calculated, in a supercell of 54 atoms whose images lie 9.5 Å apart. There, at one mean-value k-point, away from Γ, VASP relaxed 14 defect structures with PBEsol, and then, with r²SCAN, the best at each charge that the defect held. A relaxation stops, often at its first step in the second functional, once it is predicted to gain under 4 meV more in the first or 8 meV in the second, and that gain is counted. One that runs out of steps may have up to 50 meV left. The size correction (after Kumagai and Oba) uses a static permittivity of 14.8 to 19.0 by axis. Of two sites it is on the one that is lowest at a charge of +3, by 0.45 eV in PBEsol. Its other charges were started only there, and on another site its levels may differ. Of the ten sites that P has, only three were calculated.", "VASP then ran HSE06 on three of the defect's structures and on the perfect cell, with the atoms held. Those are the states that were stable in r²SCAN or might become so, and the hybrid hasn't tested any other charge. The valence-band top is the perfect cell's highest level, moved by r²SCAN's step from its k-point to the true top, and the gap of 1.4 eV is HSE06's by our DFT code.", "As the Fermi level rises through the gap, the defect's charge goes from +1 to 0, then −1. (+1/0) lies 0.88 eV above the valence-band top and 0.48 eV below the conduction-band bottom. (0/−1) lies 1.15 eV above the valence-band top and 0.21 eV below the conduction-band bottom.", "Counting from the valence-band top, the study from r²SCAN's energies, in the same gap, has (+1/0) at 0.84 eV; (0/−1) at 1.16 eV.", "At a charge of +1, its 2 nearest Si (at first 2.19 Å away) move about 0.15 Å inwards. At a charge of 0, with one unpaired electron and 55% of the atoms' spin on two Si, its 2 nearest Si (at first 2.19 Å away) move about 0.2 Å inwards. At a charge of −1, its 2 nearest Si (at first 2.19 Å away) move by 0.1 to 0.4 Å inwards.", "It didn't settle on every site, so a lower one may have been missed.", "The remaining notes are on the crystal's structure and ground state.", "At its size, the gap in r²SCAN is typically 20 to 40% too narrow, by our tests, and can be under half the real one."]}, "run_times": {"this_property": ["Our DFT code, r²SCAN single point (18 atoms, 36 k-points): 31 s on 4 vCPUs (AMD EPYC).", "Our DFT code, HSE06 single point with band energies (18 atoms, 45 k-points, bands at 5 k-points): 3.4 min on 32 vCPUs (AMD EPYC).", "Our DFT code, r²SCAN single point with band energies (18 atoms, 60 k-points, bands at 4 k-points): 13 s on 16 vCPUs (AMD EPYC).", "Our DFT code, r²SCAN DFPT Γ-point phonons, permittivity and Born charges with their ground state (18 atoms, 80 k-points, further k-points of its own for the field's response): 3.3 min on 16 vCPUs (AMD EPYC).", "pydefect, finite-size charge corrections, 15 runs: 2 to 5 s each on 4 vCPUs (AMD EPYC), summing to 46 s.", "Its runs, timed or not, include those on the perfect crystal, and the semilocal search for the defect's structures."]}}